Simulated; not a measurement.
{"property": "capture of carriers at a defect's level", "host": "monoclinic HfO₂", "formula": "HfO2", "space_group": "P2_1/c", "defect": "Si on a site of Hf", "symbol": "Si_Hf", "level": "(-1/-2)", "series": ["Capture at the levels of Si_Hf in monoclinic HfO₂", "Capture at the (-1/-2) level of Si_Hf in monoclinic HfO₂, alone and with a neighbouring defect", "Capture at the (-1/-2) level of defects on a site of Hf in monoclinic HfO₂", "Capture at the (-1/-2) level of Si on a cation's site, in several hosts"], "method": "Every value is calculated by DFT, and not measured, in our plane-wave PAW DFT code. Each is under its method's name: the screened hybrid HSE06; DD-r²SCAN, which is r²SCAN with a share of 1/ε∞ = 0.22 of unscreened exact exchange; the middle-range hybrid HISS; or plain r²SCAN, whose gap is too narrow. The cell has 144 sites, on r²SCAN's lattice, with one mean-value k-point and smooth cutoffs centred on 510 eV (HSE06 and HISS) and 540 eV (DD-r²SCAN and r²SCAN). Each charge's start came from a search of many sites, shapes and spins in r²SCAN and HSE06, on an earlier build. HSE06 relaxed those starts. To find two states that a downhill path joins, one charge's structure is then given the other charge and relaxed. Each method relaxed both states at those spins, and followed each along the line through the minima, with closed shells kept unpolarised. Lower electronic states were searched for at both minima's structures, and not at the other points. The points take a looser SCF tolerance than the default, which moved a test's energy by under 0.2 meV. Where the carrier leaves its orbital on the defect, the difference of the two curves is extended as a straight line. Levels have Kumagai and Oba's correction (Phys. Rev. B 89, 195205), and count from that method's own band edges. The ions beyond the cell are added, as a second vibration that a point charge displaces, to the relaxation energies, Huang–Rhys factors, light, barriers and cross-sections. Cross-sections follow Alkauskas, Yan and Van de Walle (Phys. Rev. B 90, 075202), on each method's anharmonic curves. All take HSE06's electron–phonon coupling with the bands within 26 meV of the edge, uncorrected for the cell's charge, and a point charge's Sommerfeld factor at HSE06's harmonic mean mass. That analysis is by our own code. There is no spin–orbit coupling, dispersion term, vibrational entropy or narrowing of the gap by vibrations.", "lab_check": {"result": "This kind missed most of the marks that were set before it was compared with measurements. Only its levels passed. The figures are HSE06's, mostly for Si, Ge and GaN, and no gate oxide or silicon nitride was checked.", "levels": "Passed in HSE06 and DD-r²SCAN, and missed in the other two. 55 of 57 were found, and missed by 0.13 eV on average (10% of the gap), and by up to 0.67. DD-r²SCAN's missed by 0.13, HISS's by 0.18 and r²SCAN's by 0.28. Differences within a host missed by 0.14 eV, which is 90% of their mean size, though those over 0.2 eV had the right sign in 93% of pairs. The only three in oxides (Ga₂O₃ and ZnO) were all about 0.4 eV too shallow (34 to 71% of their depth). HSE06's gaps of GaN and AlN are 8% too narrow, and the other hybrids' 5 to 16% too wide. Oxides' gaps may be further off.", "relaxation_energies": "Missed. 20 were too large by 0.17 eV on average (53% of the measured mean), as an offset and not a factor, and the other hybrids' were larger still. In GaN about 0.07 eV of that comes from how the measured ones are defined. Changes within a host were good to 28%, and those over 0.1 eV had the right sign in 96% of pairs. Ten phonon energies were 37% too low, largely as they leave out the ions beyond the cell.", "light": "Missed. All 16 energies were too low, by 0.45 eV on average (17%; DD-r²SCAN's missed by 12% and HISS's by 11%) and by up to 1.3 in ZnO, though changes over 0.2 eV within a host all had the right sign. Ten widths in GaN were within 11% on average, but their order was unreliable.", "cross_sections": "Missed badly. 30 of 44 got a value. The 16 that release under three times their relaxation energy were off by a median factor of 10, and by up to 10⁵. The other 14 were off by a median factor of about 6,000, and by up to 10¹⁰ or more, nearly all too low, as were all 7 at attractive centres.", "barriers": "Missed. The cross-sections' own had a value for only 11, which missed by 0.02 eV on average, or as much as their size. Of the 16 classical barriers on the curves, 8 were under 0.1 eV, and the rest were 0.12 to 2.3 eV. So a high barrier or a small cross-section here doesn't show that the real capture is slow."}, "known_error": "A random sample, of 69 levels of 25 defects, was repeated in HSE06 in a cell about twice as large, at one k-point. In gaps over 2 eV the levels moved by 0.3% of the gap on average, the relaxation energies by 1.5% of their mean and the barriers by 5% of theirs. In narrower gaps those were 1.3%, 7% and 27%, the last mostly in a few cases. Cross-sections typically moved under twofold, but at worst by over 10⁵ (in Ge). By the later, fuller set of those repeats, about one in nine distances between the minima, and one in seven Huang–Rhys factors, moved by 10% or more. Searching 26 crossings in all coordinates changed their barriers by about 20% of their mean, and lowered 5 by over 0.1 eV. In a small cell, VASP's HSE06 repeated 172 sums of the two relaxation energies to 0.3% of their mean in the wider gaps, and to 0.5% in the narrower. In one more it ended in another electronic state, and was 55% higher. A barrier that rests on an extended curve is rough. Searching 61 defects again, with three times the random moves, found a lower state at 7 of their 183 stable charges (4%).", "definitions": "Q is the mass-weighted distance along the straight line from the higher charge's minimum (x = 0) to the lower's (x = 1). A charge's relaxation energy is its energy at the other's structure above its own minimum. Its phonon energy is from the cell's curvature along Q about that minimum, and its Huang–Rhys factor counts the phonons in its relaxation. A barrier on the curves is the least classical energy at which the two states meet, with the carrier at its band's edge. Tunnelling or a crossing off the line can make a real activation energy far lower, and a repulsive centre's field adds to it. Marcus's is (released − λ)²/4λ, for the mean relaxation energy λ, where the two are within twofold. A capture is inverted if it releases more than the final charge's relaxation energy. Light's energies are vertical ones, between the level and that band's edge. They're given where they lie in the gap and both charges keep the carrier on the defect, and don't show that it glows. A width is at half height, for a Gaussian. It takes one vibration along the line for all those in the cell, and so is narrower than they would give wherever soft and stiff ones both take part. A cross-section is for direct capture by many phonons alone, into one final structure, and is the coefficient over √(3kT/m), with the density-of-states mass. It leaves out capture through excited or hydrogen-like states, other vibrations, Auger capture and light, so a real one can be far larger. The carrier is taken to be in its band, though many oxides trap holes by themselves. A host's atom between the sites, with an empty site beside it, has sometimes just swung aside by about 1 Å, with its bonds whole. A small v is a vacancy.", "notes_with_values_in_HSE06_unless_they_name_another_method": ["In this host HSE06 traps a hole with no defect, about 0.11 eV from its band's edge. So a defect binds one only by as much as its level is deeper than that."], "band_gap_eV": {"HSE06": 5.72, "DD-r²SCAN": 6.58, "HISS": 6.58, "r²SCAN": 4.59}, "level_above_valence_band_eV": {"HSE06": 5.0, "DD-r²SCAN": 5.67, "HISS": 5.81, "r²SCAN": 4.33}, "distance_between_the_minima_u½Å": {"HSE06": 1.96, "DD-r²SCAN": 1.97, "HISS": 1.98, "r²SCAN": 1.88}, "longest_move_of_an_atom_Å": {"HSE06": 0.13, "DD-r²SCAN": 0.13, "HISS": 0.13, "r²SCAN": 0.12}, "part_of_each_relaxation_energy_from_ions_beyond_the_cell_eV": 0.28, "states": [{"charge": -1, "net_spin_μB": 1, "structure_in_HSE06": "One Si lies 0.61 Å from a 7-fold site of Hf, with 3 O at 1.67 to 1.69 Å.", "relaxation_energy_eV": {"HSE06": 1.25, "DD-r²SCAN": 1.3, "HISS": 1.37, "r²SCAN": 1.12}, "phonon_energy_meV": {"HSE06": 47, "DD-r²SCAN": 48, "HISS": 49, "r²SCAN": 46}, "Huang_Rhys_factor": {"HSE06": 24.0, "DD-r²SCAN": 25.0, "HISS": 25.0, "r²SCAN": 22.0}}, {"charge": -2, "net_spin_μB": 0, "structure_in_HSE06": "One Si lies 0.49 Å from a 7-fold site of Hf, with 3 O at 1.76 to 1.83 Å.", "relaxation_energy_eV": {"HSE06": 1.05, "DD-r²SCAN": 1.1, "HISS": 1.19, "r²SCAN": 0.85}, "phonon_energy_meV": {"HSE06": 42, "DD-r²SCAN": 43, "HISS": 45, "r²SCAN": 39}, "Huang_Rhys_factor": {"HSE06": 21.0, "DD-r²SCAN": 22.0, "HISS": 24.0, "r²SCAN": 18.0}}], "electron_capture": {"reaction": "Si_Hf(-1) + e⁻ → Si_Hf(-2)", "centre": "repulsive", "energy_released_eV": {"HSE06": 0.72, "DD-r²SCAN": 0.91, "HISS": 0.76, "r²SCAN": 0.25}, "barrier_on_the_curves_eV": {"HSE06": 0.03, "DD-r²SCAN": 0.01, "HISS": 0.05}, "Marcus's_barrier_eV": {"HSE06": 0.04, "DD-r²SCAN": 0.02, "HISS": 0.05, "r²SCAN": 0.14}, "absorbed_light_that_frees_the_carrier_eV": {"HSE06": 1.97, "DD-r²SCAN": 2.21, "HISS": 2.13, "r²SCAN": 1.38}, "direct_multiphonon_cross_section_at_300_K_cm²": {"HSE06": 1.5e-16, "DD-r²SCAN": 3.2e-16, "HISS": 8.8e-17, "r²SCAN": 4e-18}, "its_range_among_the_hybrids_in_decades": 0.6, "in_HSE06": {"coupling_eV_per_u½Å": 0.07, "coupling_taken_at": "Si_Hf(-2)", "Sommerfeld_factor_at_300_K": 0.009, "coefficient_at_300_K_cm³_per_s": 1.4e-09, "cross_section_cm²": {"150 K": 3.6e-17, "450 K": 2.9e-16}, "its_activation_energy_near_300_K_eV": 0.05}}, "hole_capture": {"reaction": "Si_Hf(-2) + h⁺ → Si_Hf(-1)", "centre": "attractive", "energy_released_eV": {"HSE06": 5.0, "DD-r²SCAN": 5.67, "HISS": 5.81, "r²SCAN": 4.33}, "barrier_rests_on_an_extended_curve_in": "r²SCAN", "barrier_on_the_curves_eV": {"HSE06": "over 2.5", "DD-r²SCAN": "over 2.5", "HISS": "over 2.5"}, "Marcus's_barrier_eV": {"HSE06": "over 2.5", "DD-r²SCAN": "over 2.5", "HISS": "over 2.5", "r²SCAN": "over 2.5"}, "emitted_light_eV": {"HSE06": 3.75, "DD-r²SCAN": 4.37, "HISS": 4.44, "r²SCAN": 3.21}, "its_width_at_0_K_eV": {"HSE06": 0.62, "DD-r²SCAN": 0.63, "HISS": 0.65, "r²SCAN": 0.59}, "doubts_on_the_cross_section": "In HSE06 the capture releases over three times its relaxation energy, where one vibration gives far too little, and other routes usually take over. An attractive centre often captures much faster through its hydrogen-like states.", "direct_multiphonon_cross_section_at_300_K_cm²": {"HSE06": "under 1e-24", "DD-r²SCAN": "under 1e-24", "HISS": "under 1e-24", "r²SCAN": "under 1e-24"}, "in_HSE06": {"coupling_eV_per_u½Å": 0.01, "coupling_taken_at": "Si_Hf(-1)", "Sommerfeld_factor_at_300_K": 30.0}}, "agreement_between_methods": {"the_level_lies": {"in the gap's upper half": "HSE06, DD-r²SCAN, HISS and r²SCAN"}, "the_lower_barrier_on_the_curves_is": {"the electron's": "HSE06, DD-r²SCAN, HISS and r²SCAN"}, "the_electron's_capture_is": {"not inverted": "HSE06, DD-r²SCAN, HISS and r²SCAN"}, "the_hole's_capture_is": {"inverted": "HSE06, DD-r²SCAN, HISS and r²SCAN"}, "range_of_λ_among_the_hybrids_as_percent_of_its_mean": 11}, "atoms_in_HSE06": {"orbital_that_takes_the_carrier": "By Löwdin's projections at x = 0.5 and one k-point, which can make like atoms differ, it has 63% on Si1 (mostly s), and 2% on the half of the atoms that is furthest from the defect.", "bonds_and_near_distances_that_change_most_Å_from_-1_to_-2": ["O3–Si1 1.694 → 1.826", "O2–Si1 1.669 → 1.774", "O1–Si1 1.667 → 1.762", "Hf1–O2 2.180 → 2.105", "Hf3–O1 2.113 → 2.045", "Hf2–O3 2.129 → 2.077"], "columns": "atom | place at x = 0, in Å from the defect's middle | move to x = 1, in Å | moments at x = 0 and 1, in μB | Bader charges likewise", "nearest_atoms": ["Si1 | 0.00 0.00 0.00 | -0.10 0.04 -0.08 | 0.56 0.00 | 2.51 1.83", "O1 | 0.63 -1.27 -0.87 | 0.04 -0.05 -0.02 | 0.06 0.00 | -1.55 -1.51", "O2 | 1.22 1.14 0.08 | 0.10 -0.05 0.00 | 0.06 0.00 | -1.53 -1.51", "O3 | 0.23 -0.53 1.59 | 0.02 -0.04 0.02 | 0.05 0.00 | -1.53 -1.50", "O4 | -2.25 -1.06 0.94 | -0.10 -0.05 0.07 | 0.04 0.00 | -1.38 -1.38", "O5 | -1.74 1.82 1.08 | -0.08 0.06 0.04 | 0.03 0.00 | -1.36 -1.36", "O6 | -1.27 1.73 -1.72 | -0.07 0.07 -0.08 | 0.04 0.00 | -1.36 -1.35", "Hf1 | 1.97 0.62 2.05 | -0.04 -0.02 -0.03 | 0.01 0.00 | 2.75 2.75", "Hf2 | -1.05 -2.00 2.43 | 0.02 0.03 -0.01 | 0.01 0.00 | 2.77 2.76", "Hf3 | 2.37 -2.45 -0.61 | -0.01 0.00 0.00 | 0.01 0.00 | 2.76 2.75"]}, "curves_in_HSE06": {"columns": "x | Q in u½Å | the cell's energy in eV above its own minimum, of Si_Hf(-1) | of Si_Hf(-2). Brackets mark a point that the curve leaves out, as one charge's electrons are changing their state there or before it, and a dash one that wasn't obtained.", "points": ["-1.60 | -3.13 | 2.535 | –", "-1.16 | -2.27 | 1.388 | (2.761)", "-0.76 | -1.49 | 0.601 | (2.012)", "-0.37 | -0.73 | 0.144 | 1.338", "0.00 | 0.00 | 0.000 | 0.761", "0.25 | 0.49 | 0.063 | 0.443", "0.50 | 0.98 | 0.249 | 0.202", "0.75 | 1.47 | 0.551 | 0.051", "1.00 | 1.96 | 0.964 | 0.000", "1.42 | 2.77 | 1.873 | 0.142", "1.86 | 3.63 | 3.102 | 0.595", "2.32 | 4.53 | 4.643 | 1.389", "2.82 | 5.52 | 6.531 | 2.584"]}, "host_crystal": {"primitive_cell_Å": ["5.1136 0.0000 -0.0068", "0.0000 5.1816 0.0000", "-0.8647 0.0000 5.2237"], "supercell_matrix": [[-1, 2, -1], [1, 2, 1], [2, -1, -1]], "nearest_image_Å": 12.4, "means_over_directions_in_r²SCAN": {"optical_permittivity": 4.55, "static_permittivity": 17.6, "mean_longitudinal_optical_phonon_meV": 83}, "masses_of_one_band_and_valley_in_HSE06": {"electron": {"density_of_states": 1.6, "harmonic_mean": 1.3}, "hole": {"density_of_states": 3.1, "harmonic_mean": 2.7}}}, "run_times": ["HSE06 relaxation and search for lower electronic states in our DFT code, 2 runs (144 atoms): 30 to 31 s each on one H200.", "HSE06 relaxation and search for lower electronic states in our DFT code (144 atoms): 32 s on one H100.", "HSE06 in our DFT code: both charges' relaxations, the points of both curves, and the searches for lower electronic states (144 atoms): 209 s on one H200.", "HSE06 relaxation of the perfect supercell, and band edges in the primitive cell, in our DFT code (144 atoms): 19 s on one H200.", "HSE06 electron–phonon couplings with the band edges in our DFT code (144 atoms): 149 s on one H200.", "DD-r²SCAN in our DFT code: both charges' relaxations, the points of both curves, and the searches for lower electronic states (144 atoms): 276 s on one H100.", "DD-r²SCAN relaxation of the perfect supercell, and band edges in the primitive cell, in our DFT code (144 atoms): 17 s on one H200.", "HISS in our DFT code: both charges' relaxations, the points of both curves, and the searches for lower electronic states (144 atoms): 322 s on one H200.", "HISS relaxation of the perfect supercell, and band edges in the primitive cell, in our DFT code (144 atoms): 49 s on one H200.", "r²SCAN in our DFT code: both charges' relaxations, the points of both curves, and the searches for lower electronic states (144 atoms): 1,278 s on 32 vCPUs (AMD EPYC).", "r²SCAN relaxation of the perfect supercell, and band edges in the primitive cell, in our DFT code (144 atoms): 20 s on 32 vCPUs (AMD EPYC)."]}